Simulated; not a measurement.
{"formula": "C12H12CdI2N2", "space_group": "C2/c", "property": "relaxed structure and formation energy", "method": {"name": "r²SCAN+rVV10", "program": "dft", "known_error": "On molecular and organic crystals with hydrogen in our tests, none with a Hubbard U, it put 14 formation energies 0.1 eV per atom below their measured enthalpies, and made volumes 5% too small, on average. Its competing phases and elements may have used any of our builds. Put on one zero, their energies agreed within 0.13 meV per atom in nine of ten, but about one magnetic run in fifty ended in another state."}, "notes": ["The values with spin–orbit coupling rest on a further run, with no atom moved. All the others leave it out.", "The hull is built from a list of measured and predicted phases of these elements, in the same method. Most of those were relaxed by a learned potential and then loosely by DFT, which in a few left the potential's cell as it was.", "The formation energy leaves out zero-point energy, which matters with so much hydrogen.", "An organic compound can lie far above the hull and still keep, since its bonds change only over high barriers.", "The groups are judged by their atoms' distances, and leave out bonds to metals.", "A label such as H1 counts that element's sites, in the structure's order.", "The formation energy is relative to N₂ molecules, H₂ molecules, hcp Cd, graphite and solid I₂.", "Our list of phases has no other structure of this formula, so none was compared.", "The gap in r²SCAN+rVV10 is typically 20 to 30% too narrow, by our tests.", "With spin–orbit coupling a gap in r²SCAN+rVV10 is usually too narrow, so it needn't be nearer the real one than the gap without."], "values": {"formation_energy_eV_per_atom": -0.122, "energy_above_hull_meV_per_atom": 145, "cohesive_energy_eV_per_atom": 4.76, "band_gap_eV": 2.55, "gap_is_direct": false, "least_direct_gap_eV": 2.59, "density_g_per_cm3": 2.61, "volume_Å3_per_atom": 12.1, "magnetic_order": "none", "formation_energy_with_spin_orbit_eV_per_atom": -0.121, "band_gap_with_spin_orbit_eV": 2.35, "least_direct_gap_with_spin_orbit_eV": 2.41, "covalent_groups_of_non_metals_per_formula_unit": {"C12H12N2": 1}, "dimensions_of_bonding": 1, "is_polar": false, "nearest_neighbours_Å": {"H–C": 1.08, "N–C": 1.33, "C–C": 1.38, "N–Cd": 2.35, "Cd–I": 2.88}, "neighbours": {"N": "2 C at 1.33 and 1.34 Å (120° apart) and 1 Cd at 2.35 Å", "H1, H2, H3, H4, H5 and H6": "1 C at 1.08 to 1.09 Å", "Cd": "2 N at 2.35 Å (71° apart) and 4 I (2 at 2.88 and 2 at 3.15 Å) [CdN₂I₄ octahedron, angles 71 to 98°]", "C1": "1 N at 1.34 Å and 2 C at 1.40 and 1.48 Å", "C2 and C4": "1 H at 1.08 to 1.09 Å and 2 C at 1.38 to 1.40 Å (C–C–C 119 to 120°)", "C3": "1 H at 1.09 Å, 1 N at 1.33 Å and 1 C at 1.39 Å (N–C–C 124°)", "C5": "3 C (2 at 1.39 and 1 at 1.49 Å)", "C6": "3 H at 1.09 Å and 1 C at 1.49 Å", "I": "2 Cd at 2.88 and 3.15 Å (88° apart)"}, "shortest_distances_of_other_pairs_Å": {"Cd–C": 3.19}, "lowest_mixture_of_other_formulas": [{"formula": "Cd(NH3)2I2", "space_group": "C2/m", "share_of_atoms": 0.379, "formation_energy_eV_per_atom": -0.53, "structure_is_by_analogy": true}, {"formula": "C", "share_of_atoms": 0.362}, {"formula": "CH4", "space_group": "I-43m", "share_of_atoms": 0.259, "formation_energy_eV_per_atom": -0.258, "structure_is_from": "the Materials Project"}], "energy_above_that_mixture_meV_per_atom": 145}, "structure": {"cell": {"a": 18.161, "b": 10.051, "c": 7.791, "beta": 99.37}, "sites": [["N", "8f", 0.0624, 0.2339, 0.3724], ["H", "8f", 0.0446, 0.0986, 0.8456], ["H", "8f", 0.1431, 0.3389, 0.5318], ["H", "8f", 0.1561, 0.0866, 0.0674], ["H", "8f", 0.2183, 0.1149, 0.8298], ["H", "8f", 0.2264, 0.4265, 0.3271], ["H", "8f", 0.2511, 0.2423, 0.7069], ["Cd", "4e", 0, 0.4242, 0.25], ["C", "8f", 0.0338, 0.1154, 0.3172], ["C", "8f", 0.0672, 0.002, 0.8869], ["C", "8f", 0.1234, 0.2397, 0.4929], ["C", "8f", 0.1305, 0.0048, 0.5123], ["C", "8f", 0.161, 0.1279, 0.5675], ["C", "8f", 0.2297, 0.1407, 0.7004], ["I", "8f", 0.0973, 0.3875, 0.9529]], "relaxed_in": "r²SCAN+rVV10", "before_relaxation": {"source": "a measured one from the Crystallography Open Database", "space_group": "C2/c", "cell": {"a": 19.086, "b": 10.057, "c": 7.845, "beta": 101.8}, "sites": [["N", "8f", 0.0611, 0.2302, 0.3736], ["H", "8f", 0.0479, 0.0881, 0.8469], ["H", "8f", 0.1385, 0.3175, 0.5348], ["H", "8f", 0.1522, 0.0767, 0.0527], ["H", "8f", 0.2208, 0.098, 0.8083], ["H", "8f", 0.235, 0.4062, 0.3395], ["H", "8f", 0.2381, 0.2302, 0.7193], ["Cd", "4e", 0, 0.4207, 0.25], ["C", "8f", 0.0334, 0.1115, 0.3167], ["C", "8f", 0.0673, 0.0059, 0.8849], ["C", "8f", 0.1209, 0.2344, 0.4953], ["C", "8f", 0.1294, 0.0012, 0.508], ["C", "8f", 0.1587, 0.1235, 0.5671], ["C", "8f", 0.2268, 0.1377, 0.7009], ["I", "8f", 0.0927, 0.393, 0.9605]]}}, "measured": ["Measured at 298 K: a = 19.086 Å, b = 10.057 Å, c = 7.845 Å and β = 101.80° (Ahmadi et al., Acta Crystallographica E, 2010; COD 2225869). The relaxed volume is 4.8% smaller. In the measured cell, the relaxed fractional coordinates put every atom but H within 0.13 Å of its measured place, and every H within 0.31 Å. A measured place of H is often rough, above all where it was found with X-rays, which hardly see H and put it too near the atom that it is bonded to."], "notes_on_the_results": {"notes": ["DFT reaches this structure both by itself and after a learned potential has taken the relaxation's first steps. No distortion of lower symmetry was looked for, except any that an order of spins or orbitals brings, so the crystal may be unstable against one.", "Through its 2 N and 4 I, Cd shares edges with 2 Cd. That count leaves out C.", "The strongest bonds, judged by their lengths, form chains, and the shortest contact between those is H–H at 2.34 Å. Between atoms other than H it is C–C at 3.23 Å.", "No moments survive from a start with parallel spins.", "The band gap is indirect, from a point near k = (0.08, 0.42, −0.23) to the zone-boundary point k = (1, 0, 0). The least direct gap lies at a point near k = (0.42, 0.25, 0.1). Here k is in the reciprocal axes of the conventional cell."]}, "run_times": {"relaxation_and_ground_state": ["The learned potential PET-MAD, first guess at the structure, which DFT may not use (58 atoms): 29 s on 4 vCPUs (Intel Xeon).", "r²SCAN+rVV10 single point, 3 runs (58 atoms): from 9 s to 13 s (both of those: 15 k-points, spin-polarised) on 16 vCPUs (AMD EPYC), summing to 32 s.", "r²SCAN+rVV10 relaxation, 6 runs (58 atoms): from 10 s (12 k-points, 5 steps) to 47 s (15 k-points, 14 steps) on 16 vCPUs (AMD EPYC), summing to 2.4 min.", "r²SCAN+rVV10 single point with band energies, 2 runs (58 atoms, 18 k-points): 24 s (bands at 35 k-points) and 27 s (bands at 43 k-points) on 16 vCPUs (AMD EPYC).", "r²SCAN+rVV10+SOC single point with band energies, 2 runs (58 atoms, 12 k-points): 29 s (bands at 12 k-points) and 37 s (with a search for the band edges over many further k-points) on 16 vCPUs (AMD EPYC).", "Together these used 81 vCPU-minutes."]}}